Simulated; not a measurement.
{"formula": "Rb2CdP2Se6", "space_group": "P2_1/c", "property": "effective masses", "method": {"name": "r²SCAN+rVV10 without spin–orbit coupling or phonons, as the bare bands' conductivity masses, averaged over each edge's carriers at 300 K", "program": "The DFT code and BoltzTraP2 26.3.1", "known_error": "In our tests against HSE06 with spin–orbit coupling, r²SCAN's mean masses were 8% off for the electrons of 12 semiconductors and 13% off for the holes of nine, which were mostly too light."}, "notes": ["A carrier's mass is the harmonic mean over directions.", "The distance to the next band is the least at one k-point, among the states within 0.1 eV of the edge.", "Coordinates of k are in the reciprocal axes of the conventional cell.", "The remaining notes are on the crystal's structure and ground state.", "The gap in r²SCAN+rVV10 is typically 20 to 30% too narrow, by our tests."], "values": {"electron_mass_mₑ": 0.86, "electron_masses_by_direction_mₑ": {"along b": 0.57, "at 11° from a": 1.1, "at 11° from the normal to the ab plane": 1.2}, "electron_density_of_states_mass_mₑ": 1.4, "effective_density_of_conduction_states_at_300_K_per_cm3": 4.1e+19, "conduction_bottom_at": "near k = (0.19, 0, −0.6)", "distance_to_the_next_conduction_band_eV": 0.18, "hole_mass_mₑ": 1.4, "hole_masses_by_direction_mₑ": {"along b": 0.86, "at 14° from the normal to the bc plane": 1.1, "at 14° from c": 8.8}, "hole_density_of_states_mass_mₑ": 2.2, "effective_density_of_valence_states_at_300_K_per_cm3": 8.3e+19, "valence_top_at": "Γ", "distance_to_the_next_valence_band_eV": 0.04}, "structure": {"cell": {"a": 6.638, "b": 12.644, "c": 9.325, "beta": 125.24}, "sites": [["Rb", "4e", 0.2758, 0.1816, 0.5171], ["Cd", "2a", 0, 0, 0], ["P", "4e", 0.351, 0.5409, 0.3732], ["Se", "4e", 0.0446, 0.0713, 0.7331], ["Se", "4e", 0.2423, 0.6801, 0.4522], ["Se", "4e", 0.4707, 0.0729, 0.2587]], "relaxed_in": "r²SCAN+rVV10", "starting_structure": "a calculated one from the Materials Project"}, "ground_state": {"method": "r²SCAN+rVV10", "program": "dft", "energy_above_hull_meV_per_atom": 0, "magnetic_order": "none"}, "run_times": {"this_property": ["r²SCAN+rVV10 single point with band energies, 6 runs (22 atoms, 18 k-points): from 19 s (bands at 33 k-points) to 75 s (bands at 320 k-points) on 16 vCPUs (AMD EPYC), summing to 4.6 min.", "r²SCAN+rVV10 single point with band energies (22 atoms, 18 k-points, bands at 1 k-point): 22 s on 4 vCPUs (AMD EPYC).", "BoltzTraP2, band interpolation and Boltzmann transport (22 atoms, 10 bands, 567 irreducible k-points): 15 s on 4 vCPUs (AMD EPYC).", "Together these used 76 vCPU-minutes."]}}